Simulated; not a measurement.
{"formula": "SrPbO3", "space_group": "Pnma", "property": "relaxed structure and ground state", "method": {"name": "optB88-vdW", "program": "VASP 6.6.1", "in_general": "The crystal is relaxed with density functional theory in VASP, a plane-wave PAW code, using optB88-vdW, a nonlocal van der Waals functional, with spin. DFT starts from a learned potential's guess (PET-MAD or PET-OMat) where that lies near the starting structure, and from the starting structure too where the guess goes far. A few collinear magnetic orders are tried wherever a moment survives, and the relaxation keeps the starting symmetry unless such an order lowers it. All this is at 0 K, for perfectly ordered crystals, without zero-point energy, spin–orbit coupling or a Hubbard U. VASP gives the energies, forces and stresses, and our own optimiser moves the atoms and the cell, with the stress corrected for the finite cutoff."}, "structure": {"cell": {"a": 6.091, "b": 8.423, "c": 5.921}, "sites": [["Sr", "4c", 0.0528, 0.25, 0.486], ["Pb", "4a", 0, 0, 0], ["O", "4c", 0.4579, 0.25, 0.6051], ["O", "8d", 0.2023, 0.555, 0.6983]], "relaxed_in": "optB88-vdW", "starting_structure": "a measured one from the Crystallography Open Database", "before_relaxation": {"space_group": "Pnma", "cell": {"a": 5.964, "b": 8.32, "c": 5.86}, "sites": [["Sr", "4c", 0.0453, 0.25, 0.4879], ["Pb", "4a", 0, 0, 0], ["O", "4c", 0.4654, 0.25, 0.6129], ["O", "8d", 0.204, 0.553, 0.7046]]}}, "values": {"volume_Å3_per_atom": 15.19, "density_g_per_cm3": 7.5, "formation_energy_eV_per_atom": -1.965, "band_gap_eV": 0.82, "least_direct_gap_eV": 0.83, "magnetic_order": "none"}, "measured": ["Measured at an unlisted temperature: a = 5.964 Å, b = 8.320 Å and c = 5.860 Å (Zeitschrift für Naturforschung B 30, 277, 1975; COD 2002889). The relaxed volume is 4.5% larger. In the measured cell, the relaxed fractional coordinates put every atom within 0.07 Å of its measured place."], "notes_on_the_results": {"notes": ["Relaxed SrPbO₃: space group Pnma, 20 atoms in the primitive cell, 15.19 Å³ per atom, 7.50 g/cm³", "Neighbours: Sr has 8 O at 2.49 to 3.00 Å [1 more O at 3.55 Å]. Pb has 6 O (4 at 2.21 and 2 at 2.22 Å) [PbO₆ octahedron]. O1 has 2 Pb at 2.21 Å (145° apart) and 2 Sr at 2.49 and 2.57 Å. O2 has 2 Pb at 2.21 and 2.22 Å (147° apart) and 3 Sr (1 at 2.51, 1 at 2.80 and 1 at 3.00 Å). The shortest Sr–Pb distance is 3.44 Å.", "Formation energy: −1.965 eV per atom, from fcc Sr (space group Fm-3m), fcc Pb (space group Fm-3m) and O₂ molecules.", "Magnetism: no moments survive from a start with parallel spins.", "Band gap (optB88-vdW): 0.82 eV, indirect, from the zone-boundary point k = (0.5, 0, 0.5) to Γ. The least direct gap is 0.83 eV, at Γ. Here k is in the reciprocal axes of the conventional cell."]}, "run_times": {"this_calculation": ["VASP, optB88-vdW single point, 2 runs (20 atoms): 57 s (3×3×3 k-mesh, spin-polarised, light settings) and 2.2 min (72 k-points) on 32 vCPUs (AMD EPYC).", "The learned potential PET-OMat, finite-difference Hessian to precondition DFT's relaxation (20 atoms): 13 s on 4 vCPUs (AMD EPYC).", "VASP, optB88-vdW relaxation (20 atoms, 36 k-points, 4 steps): 4.2 min on 32 vCPUs (AMD EPYC).", "VASP, optB88-vdW single point with band energies (20 atoms, 72 k-points, bands at 139 k-points): 5.1 min on 32 vCPUs (AMD EPYC).", "Together these used 6.7 vCPU-hours."]}}